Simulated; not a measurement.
{"formula": "Li3CeBi2", "space_group": "P-3m1", "property": "refractive index and optical absorption", "method": {"name": "r²SCAN by independent particles, moved to HSE06's gap, without excitons, local fields, phonons or spin–orbit coupling", "program": "dft", "known_error": "In our test on PbTe, whose gap spin–orbit coupling nearly closes, this method falsely made it a solar cell of 28% efficiency."}, "notes": ["Spin–orbit coupling, which is left out, splits a partly filled f shell, and may change the gap and this spectrum markedly.", "The onsets share the error of HSE06's gap. We have no test on such magnets, and in our tests on 44 magnetic insulators of 3d metals HSE06 missed the measured gap by 0.7 eV on average.", "The remaining notes are on the crystal's structure and ground state.", "r²SCAN leaves the 4f electron of trivalent Ce at the Fermi level, which can make an insulator a metal. A partly filled 4f shell has several states in r²SCAN, and a calculation can end in one that is up to 0.1 eV per atom above the lowest.", "The ground state's two gaps alone don't show whether spin–orbit coupling has inverted the bands.", "In our tests on intermetallic compounds and pnictides of trivalent Ce, HSE06 narrowed the gap in over a third, and widened it in most others. So the gap in r²SCAN can be too wide as well as too narrow.", "With spin–orbit coupling a gap in r²SCAN is usually too narrow, unless the bands are inverted, so it needn't be nearer the real one than the gap without.", "r²SCAN can choose the wrong magnetic order, or give one to a crystal that really has none."], "caution": "Some of these results are doubtful; see the notes after them.", "structure": {"cell": {"a": 4.716, "c": 7.541}, "sites": [["Li", "1a", 0, 0, 0], ["Li", "2d", "1/3", "2/3", 0.1429], ["Ce", "1b", 0, 0, 0.5], ["Bi", "2d", "1/3", "2/3", 0.754]], "relaxed_in": "r²SCAN", "starting_structure": "a measured one from the Crystallography Open Database"}, "values": {"refractive_index_at_long_wavelengths": 3.82, "electronic_permittivity": 14.6, "refractive_index_at_589_nm": 4.03, "refractive_index_at_589_nm_by_polarisation": {"across c": 4.19, "along c": 3.72}, "birefringence_at_long_wavelengths": 0.003, "birefringence_at_589_nm": 0.488, "abbe_number": null, "onset_of_direct_absorption_at_1_per_μm_eV": 1.05, "onset_above_band_gap_eV": 0.62, "onset_of_direct_absorption_at_10_per_μm_eV": 1.24, "direct_absorption_at_589_nm_per_μm": 45, "efficiency_of_an_ideal_solar_cell_0.5_μm_thick_by_direct_absorption_percent": 7.6}, "ground_state": {"method": "r²SCAN", "program": "dft", "energy_above_hull_meV_per_atom": 0, "magnetic_order": "antiferromagnetic"}, "notes_on_the_results": {"notes": ["Spin–orbit coupling takes much of r²SCAN's gap, so this spectrum, which lacks it, may be far from the real one.", "Every transition is moved down by 0.01 eV, which makes the least direct gap 0.77 eV, as in HSE06. The band gap in HSE06 is 0.43 eV, and without phonons nothing is absorbed between the two.", "The transition across r²SCAN's least direct gap is weak: its Kane energy 2|p|²/m is 0.05 eV, as a mean over polarisations (0.08 across c and 0.00 along c). That is summed over the 2 transitions within about 0.03 eV of the lowest. The first transition at that point whose mean Kane energy is 1 eV or more lies 0.33 eV higher.", "Some polarisation reaches 1 per μm at 0.99 eV, and at 1.07 eV all of them do, a spread of 0.08 eV. By axis, it is first reached at 1.02 eV across c and 1.07 eV along c.", "Up to 8 eV, the mean ε₂, smoothed, has peaks of 16 at 2.1 eV and 14 at 3.7 eV.", "Light of 589 nm lies above the direct gap, so the index there is the real part of a complex one, which we haven't tested and which can change fast with the wavelength. The mean index doesn't rise from 656 nm to 486, where it is 4.29 and 3.49, so it has no Abbe number.", "Sunlight (AM1.5G) offers 66.8 mA/cm² above the band gap of 0.43 eV, of which a film 500 nm thick on a mirror, with no reflection at its front, absorbs 48.2 by direct transitions. With only the radiative loss of a perfect absorber with that gap, a film's efficiency would be 7.6%. With so indirect a gap a real film also absorbs with a phonon's help, as silicon does, and could be far more efficient.", "In a magnet one shift for all transitions is crude, and those within an ion's own shell, which colour many such crystals, are missing. With Bi, spin–orbit coupling could lower the edge by as much as 1.2 eV. If p, d or f levels of Bi form a band edge, spin–orbit coupling mixes them, which can brighten a weak or forbidden transition, though not one that parity forbids, and can shrink the spread between polarisations. r²SCAN misplaces the f levels of Ce, so the transitions from or to them are unreliable.", "The order of its spins splits polarisations that the given structure makes alike, so the spread of the onsets is unsure, and the birefringence may owe something to that order."]}, "run_times": {"this_property": ["HSE06 single point with band energies, 2 runs (12 atoms, 45 k-points, bands at 7 k-points, spin-polarised): 4.2 to 6.8 min each on 16 vCPUs (AMD EPYC).", "PBEsol+U single point, 2 runs (12 atoms, 12 k-points, spin-polarised): 8 to 56 s each on 4 vCPUs (AMD EPYC).", "PBEsol+U search for the lowest filling of the orbitals (12 atoms, 12 k-points, spin-polarised, light settings): 23 s on 4 vCPUs (AMD EPYC).", "r²SCAN single point with independent-particle optics, 2 runs (12 atoms, 160 k-points, spin-polarised): 37 s (1 k-point for the optics, 43 empty bands) and 11 min (78 empty bands) on 16 vCPUs (AMD EPYC).", "Together these used 6.3 vCPU-hours."]}}